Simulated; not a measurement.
{"defect": "In in place of Si", "passivant": "H", "place": "3.4 Å into the Si from interface 1, Si(001) under Si₄O₅N₂", "stack": "Si₄O₅N₂ on Si(001)", "series": ["H beside an impurity on one Si site of Si (at Si94) in a stack of Si₄O₅N₂ on Si(001), by the impurity"], "model": "The clean cell has 236 atoms and is 11.5 × 11.5 Å in the plane. It repeats 18 Å of Si and 11 Å of amorphous Si₄O₅N₂, with no vacuum. In the plane the Si has r²SCAN's lattice constant (a = 5.444 Å). The film is one small, fully bonded network of about 2.4 g/cm³, which stands in for the glass. The channel's atoms with one, two and three bonds to O or N number 4, 4 and 1 at interface 1, and 4, 5 and 3 at interface 2. The cell is one of 48 networks that were annealed by switching bonds under a model of springs, with six H atoms on chosen sorts of site. The learned potential PET-MAD relaxed the lowest, and r²SCAN chose among eight for a low energy, a clean gap, a small field in the channel and a usual density. The cell was aged until 47 anneals and pushes with PET-MAD proposed nothing that r²SCAN put 0.01 eV lower. r²SCAN then relaxed its atoms and its period. A real interface has many local structures, and this is only one.", "method": "Plane-wave PAW DFT in our DFT code, with waves that fade out about a cutoff of 510 eV and end at 561, the one k-point (¼, ¼, ¼) and 0.01 eV of Gaussian smearing. The meta-GGA r²SCAN and the screened hybrid HSE06 each relaxed all the atoms, at a fixed lattice. The learned potential PET-MAD, which knows no charge, relaxed 46 starts of the bare defect and 76 with the passivant, and proposed their forms. Rough neutral single points, and then the relaxed states' orbitals, suggested which charges could be stable with the Fermi level between about -0.3 and 1.4 eV on HSE06's scale below. No charge past ±4 was tried, nor past ±2 in a cell that differs from the clean one only by an O atom or an added H. r²SCAN relaxed the likeliest forms, and any that were built by rule, with the charge +1, 0 or −1 when bare and +2, +1, 0, −1 or −2 with the passivant. In each charge that the bare defect or the passivated one held, it also relaxed any new form among the lowest two that another learned potential found from those forms and 32 or more distortions. For the bare and the passivated defect that search had two rounds, whose starts and forms are counted together, repeats included. The second had more and other distortions, and handed up to twice as many forms to r²SCAN. HSE06 relaxed the lowest of them, and further starts. Each charge's lowest state was then solved again with a free spin and a search for lower electronic states. A charge counts only if it stays at the defect, and its periodic images are removed by this study's own solution of Komsa and Pasquarello's model for layered dielectrics. The single points are only of the charges that HSE06 holds. So small a cell can't show a shallow level. A layer's band edges are calculated apart, in the same functional on a k-mesh, and lined up by the potential at its inner atoms. They are the bulk material's, and lack a thin layer's confinement, though a monolayer's are those of the lone sheet. A crystal's have r²SCAN's shift from spin–orbit coupling, which nothing else has, and a glass's lie in the tails of its bands. No energy has vibrations or temperature.", "known_errors": "Against 10 measured activation energies of H₂'s reaction with dangling bonds and of the H's loss, with zero-point terms, HSE06 was 0.35 eV off on average (16% of their size). That missed our marks, but beat predicting no change between like cases. The others' mean misses were: HISS 0.36 eV (17%), r²SCAN 0.39 eV (18%). At the Si and Ge of a channel, its barriers counted from H₂ in the gas were on average 0.33 eV too low (21%), and its energies to free an H atom 0.48 eV too high (18%). Some of the measured barriers count from H₂ dissolved in the oxide, which could move that first error by 0.1 eV (6%) either way. Those are all in Si, SiGe, SiC or SiO₂, and no other material's, passivant's or step's energy was checked. r²SCAN's anharmonic X–H stretches were on average 2.6% from 12 measured ones, some of them on free surfaces. That failed our check, as it did no better between like cases than predicting no change. Against 10 measured levels of dangling bonds at Si and SiC under SiO₂, HSE06 was 0.58 eV off on average (28% of the gap). That failed our check, as it did no better between like cases than predicting no change. On Si its +1/0 levels were on average 0.31 eV too low (28%), and its 0/−1 levels 0.13 eV too high (12%). On SiC those of a C adatom over a second-layer C, which may not be the measured centre, were 2.01 eV too high (62%). Against 46 measured levels of main-group defects in bulk crystals, placed in the middle of such stacks' channels, HSE06 gave a value for 43, and was 0.13 eV off on average (7% of the gap). That missed our marks, but beat predicting no change between like cases. Against 24 measured levels of transition metals placed likewise, HSE06 was 0.18 eV off on average (13% of the gap). That passed our check. Against 9 measured levels in insulators, which are less surely assigned, HSE06 gave a value for 7, and was 0.54 eV off on average (8% of the insulator's calculated gap), mostly too low. That missed our marks, but beat predicting no change between like cases. Against 36 measured valence offsets at insulators, HSE06 was 0.73 eV off on average (36% of their size), mostly too low. That missed our marks, but beat predicting no change between like cases. HSE06's isotropic hyperfine couplings were a median of 22% from 9 measured ones. That missed our marks, but beat predicting no change between like cases. A 4×4 k-mesh moved r²SCAN's formation energies of seven defects by up to 0.03 eV (about 1%) in a stack on Si that is 12 Å wide, and a Si vacancy's by 0.18 eV (about 5%) in one of 11 Å. The search for forms had one round unless the method says two, and it can miss a lower one, above all in a glass. After one round, a harder search put some charge over 0.1 eV lower in r²SCAN in 18 of 70 random defects, by 0.55 eV on average (19% of those formation energies) and up to 1.3. After two, a third round did so in 8 of 50 others, by 0.47 eV on average (23% of those formation energies) and up to 1.0. A state with fewer than two unpaired electrons had our DFT code's light search for lower electronic states, and its standard one lowered none of 180 such states. In 139 defects, VASP's r²SCAN levels on the same structures differed by 0.02 eV on average (0.8% of the first layer's HSE06 gap). In 73 cases drawn at random, a wider search from another seed found a passivated form over 0.1 eV lower in r²SCAN for 21, by up to 3.44 eV (74% of its binding energy). In 69 cases, VASP's r²SCAN binding energy on the same structures differed by 0.03 eV on average (0.5%).", "notes": ["The lone interstitial: In HSE06's charge +1 it brings the new bonds Si75–H237 and Si84–H237. In HSE06's charge −1 it brings the new bond Si75–H237.", "With the passivant: None of the other charges that were tried gave HSE06 a deep level in that range. This cell can't show a shallow level.", "The interstitial H that some binding energies count from isn't at the named place in every charge. In HSE06 its charge −1 lies 7.4 Å into the Si."], "conventions": "Edges, levels and orbitals count from each functional's own valence edge of Si, where that layer comes nearest to the bare defect, though a lone interstitial inside that layer counts from the edge at its own place. A built-in field makes that edge vary with depth, which moves any energy that changes the charge. A binding energy is what it takes to remove the passivant, and a reaction energy is negative where passivation gives energy off. An energy at an edge or at mid-gap has the Fermi level there in Si, and each defect in its lowest held charge. Atoms keep their numbers in the clean stack, added ones follow those, and z runs across the layers. Each near atom is at its periodic image nearest the defect, so a bond may cross the cell's edge. An IAO charge is an atom's charge in our DFT code's intrinsic atomic orbitals.", "band_edges_eV": {"HSE06": {"Si": {"valence": 0.0, "conduction": 1.13}, "amorphous Si₄O₅N₂": {"valence": -2.5, "conduction": 3.5}}, "HISS": {"Si": {"valence": 0.0, "conduction": 1.41}, "amorphous Si₄O₅N₂": {"valence": -2.83, "conduction": 4.03}}, "TASK": {"Si": {"valence": 0.0, "conduction": 1.0}, "amorphous Si₄O₅N₂": {"valence": -2.38, "conduction": 4.24}}, "r²SCAN": {"Si": {"valence": 0.0, "conduction": 0.76}, "amorphous Si₄O₅N₂": {"valence": -2.11, "conduction": 2.93}}, "G₀W₀ from HSE06, in the bulk crystal, on HSE06's scale, with no like correction to the defect's levels": {"known_error": "G₀W₀'s edges aren't shown to be better than the hybrids'. It has no vertex terms or vibrations, its gap of Si is 1.41 eV, or 26% over the 1.12 measured at room temperature, and a start from r²SCAN made seven crystals' gaps 6 to 15% narrower.", "Si": {"valence": -0.55, "conduction": 0.86}}}, "binding_energy_eV": {"against a free H atom": {"with both in charge 0": {"HSE06": 2.62, "HISS": 2.75}, "at the valence edge": {"HSE06": 2.62, "HISS": 2.75, "r²SCAN": 2.55}, "at mid-gap": {"HSE06": 2.16, "HISS": 2.28, "r²SCAN": 2.17}, "at the conduction edge": {"HSE06": 1.6, "HISS": 1.57, "r²SCAN": 1.79}}, "against interstitial H, as found at one place 5.5 Å into the Si": {"at the valence edge, where HSE06 gives that the charge +1": {"HSE06": 1.06, "r²SCAN": 1.13}, "at mid-gap, where HSE06 gives that the charge +1": {"HSE06": 1.17, "r²SCAN": 1.13}, "at the conduction edge, where HSE06 gives that the charge −1": {"HSE06": 0.58, "r²SCAN": 0.82}}}, "reaction_energy_at_mid-gap_eV": {"exchanging atoms with H₂ molecules": {"HSE06": 0.1, "HISS": -0.01, "r²SCAN": 0.16}}, "effect on the gap of Si": {"bare, it has a deep level in the gap; with the passivant, it is neutral across the gap": ["HSE06", "HISS"], "bare, it has the charge −1 across the gap, as a fixed charge or an ionised acceptor; with the passivant, it is neutral across the gap": ["r²SCAN"]}, "lowest_held_charges_as_the_Fermi_level_rises_through_that_gap": {"bare": {"HSE06": ["0", "−1"], "HISS": ["0", "−1"], "TASK": ["−1"], "r²SCAN": ["−1"]}, "passivated": {"HSE06": ["0"], "HISS": ["0"], "r²SCAN": ["0"]}}, "charge_transition_levels_eV": {"bare": {"0/−1": {"HSE06": 0.11, "HISS": 0.23, "TASK": -0.06}}, "passivated": "No deep level was found."}, "agreement_of_the_functionals": {"spread_of_the_binding_energy_at_mid-gap": "0.12 eV, or 6% of HSE06's binding energy", "all_give_the_reaction_with_the_elements_one_sign": false, "all_give_one_effect_on_the_gap": false}, "bare_at_mid-gap_in_HSE06": [{"charge": "−1", "net_spin_moment_mu_B": 0, "atoms": [{"atom": "In237", "bonds_angstrom": {"Si104": 2.523, "Si102": 2.531, "Si84": 2.537, "Si82": 2.548}, "bond_angles_degrees": [104.0, 107.3, 110.3, 110.4, 110.9, 113.4], "iao_charge": -0.09}], "new_bonds_angstrom": {"Si82–In237": 2.55, "Si84–In237": 2.54, "Si102–In237": 2.53, "Si104–In237": 2.52}, "largest_move_of_a_host_atom_angstrom": {"within 5 Å": 0.2, "beyond": 0.26}, "included_correction_for_periodic_images_eV": 0.07}], "passivated_in_HSE06": [{"charge": "0", "net_spin_moment_mu_B": 0, "atoms": [{"atom": "In237", "bonds_angstrom": {"H238": 2.001, "Si84": 2.496, "Si82": 2.508, "Si104": 2.525}, "bond_angles_degrees": [80.2, 111.3, 114.0, 114.5, 115.0, 117.6], "iao_charge": 0.13}, {"atom": "H238", "bonds_angstrom": {"Si102": 1.523, "In237": 2.001}, "bond_angles_degrees": [126.5], "iao_charge": -0.09}], "new_bonds_angstrom": {"Si82–In237": 2.51, "Si84–In237": 2.5, "Si102–H238": 1.52, "Si104–In237": 2.53, "In237–H238": 2.0}, "largest_move_of_a_host_atom_angstrom": {"within 5 Å": 0.36, "beyond": 0.28}, "included_correction_for_periodic_images_eV": 0.0, "near_atoms_angstrom": {"In237": [0.04, 0.52, -0.86], "H238": [-0.04, -0.52, 0.86], "Si102": [0.06, -2.03, 1.01], "Si104": [0.06, 2.43, 0.8], "Si82": [-2.04, 0.18, -2.21], "Si84": [2.15, 0.25, -2.16], "O207": [1.68, 0.87, 3.06], "Si95": [0.03, -3.5, -0.85], "Si113": [1.92, 2.29, 2.2], "Si110": [-2.06, -2.49, 1.9], "Si112": [-1.96, 2.55, 1.93], "Si111": [2.19, -2.54, 1.87], "Si91": [-3.84, 0.14, -0.74], "O224": [-2.33, -1.45, 3.15], "Si97": [0.01, 4.2, -0.7], "O223": [-0.24, -0.59, 4.41], "Si160": [0.77, 0.68, 4.41], "Si76": [-1.94, 2.14, -3.51], "Si77": [1.95, 2.15, -3.52]}}], "hydrogen's_vibrations_in_r²SCAN": {"charge": "0", "harmonic_modes_of_its_H_with_all_other_atoms_held_per_cm": [503, 843, 1948], "their_zero_point_energy_eV": {"H": 0.204, "D": 0.144}}, "higher_forms_with_the_passivant": {"charge 0": {"r²SCAN": [{"eV_higher": 0.2, "net_spin_moment_mu_B": 0, "new_bonds_angstrom": {"Si82–In237": 2.5, "Si84–In237": 2.52, "Si102–In237": 2.51, "Si104–H238": 1.5, "In237–H238": 1.91}}, {"eV_higher": 0.31, "net_spin_moment_mu_B": 0, "new_bonds_angstrom": {"Si82–In237": 2.53, "Si84–In237": 2.53, "Si102–In237": 2.51, "Si104–H119": 1.51, "Si112–H238": 1.49}, "broken_bonds_angstrom": {"Si112–H119": 2.84}}]}}, "charges_tried_and_not_held_with_the_passivant": {"r²SCAN": {"+2": "a hole lay in the stack's own filled states, wholly or in part", "+1": "a hole lay in the stack's own filled states, wholly or in part"}}, "run_times": ["r²SCAN relaxation in our DFT code, 33 runs (236 to 237 atoms): 60 to 641 s each on 16 vCPUs (AMD EPYC, AMD EPYC 9755, AMD EPYC 9R45, Intel Xeon, Intel Xeon 6975P-C).", "search of the defect's forms with the learned potential PET-MAD, 6 runs (236 to 237 atoms): 201 to 479 s each on 16 vCPUs (AMD EPYC, Intel Xeon).", "r²SCAN single point with a search for lower states in our DFT code, 4 runs (236 to 237 atoms): 93 to 255 s each on 16 vCPUs (AMD EPYC, Intel Xeon).", "r²SCAN rough single points on the proposed forms in our DFT code, 16 runs (236 to 237 atoms): 26 to 181 s each on 16 vCPUs (AMD EPYC, AMD EPYC 9755, Intel Xeon, Intel Xeon 6975P-C).", "r²SCAN relaxation in our DFT code, 30 runs (236 to 237 atoms): 11 to 22 s each on one H100.", "relaxations with a learned potential, and not DFT, 14 runs (236 to 237 atoms): 2 to 11 s each on one shared H100.", "r²SCAN single point with a search for lower states in our DFT code, 4 runs (236 to 237 atoms): 11 to 24 s each on one H100.", "HSE06 relaxation in our DFT code, 4 runs (236 to 237 atoms): 244 to 1,183 s each on 16 vCPUs (AMD EPYC, Intel Xeon).", "HSE06 single point with a search for lower states in our DFT code (236 atoms): 29 s on one H200.", "HSE06 relaxation in our DFT code, 6 runs (236 to 237 atoms): 15 to 35 s each on one H100.", "HSE06 single point with a search for lower states in our DFT code, 4 runs (236 to 237 atoms): 30 to 50 s each on one H100.", "HISS single point with a search for lower states in our DFT code, 3 runs (236 to 237 atoms): 45 to 61 s each on one H100.", "HISS single point with a search for lower states in our DFT code (236 atoms): 48 s on one H200.", "TASK single point with a search for lower states in our DFT code, 2 runs (236 atoms): 12 s each on one H100.", "TASK single point with a search for lower states in our DFT code (236 atoms): 90 s on 16 vCPUs (AMD EPYC).", "r²SCAN displacements of hydrogen in our DFT code (237 atoms): 213 s on 16 vCPUs (AMD EPYC 9755).", "HSE06 single point with a search for lower states in our DFT code, 3 runs (237 atoms): 713 to 1,080 s each on 32 vCPUs (Intel Xeon)."]}